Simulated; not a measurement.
{"formula": "Nb3Ge", "space_group": "Pm-3n", "property": "Raman spectrum", "method": {"name": "harmonic modes at Γ, from force constants by displacements in r²SCAN", "program": "The DFT code, with our own scripts for the modes and their symmetries", "known_error": "In our tests on 8 metals, half of 23 measured Raman lines were met within 2.1%, but three were 13 to 15% off; none of those crystals had an imaginary mode at Γ."}, "notes": ["The lines' areas aren't calculated.", "Scattering by magnons is left out.", "The k-points can move a metal's low modes far: in our tests a denser mesh raised one by half in one metal, and made a large imaginary one real in another.", "The remaining notes are on the crystal's structure and ground state.", "A real form can lie above another if it is made at high pressure or temperature. DFT can also misrank two forms, as r²SCAN puts rutile above anatase, and hcp Co above bcc."], "caution": "Some of these results are doubtful; see the notes after them.", "values": {"lines_allowed_by_symmetry": 2, "strongest_line_cm-1": null, "strongest_line_percent_of_area": null, "strongest_line_efficiency_1e-9_per_cm_per_sr": null, "total_efficiency_1e-9_per_cm_per_sr": null, "lines": [{"frequency_cm-1": 97, "symmetry": "T2g", "kinetic_energy_and_motion": "Nb 100%"}, {"frequency_cm-1": 151, "symmetry": "Eg", "kinetic_energy_and_motion": "Nb 100%"}], "optical_modes_by_where_symmetry_allows_them": {"Raman": "Eg + T2g", "infrared": "2T1u", "neither Raman nor infrared": "A2g + T1g + 2T2u"}}, "structure": {"cell": {"a": 5.147}, "sites": [["Nb", "6c", 0.25, 0, 0.5], ["Ge", "2a", 0, 0, 0]], "relaxed_in": "r²SCAN", "starting_structure": "a calculated one from the Materials Project"}, "ground_state": {"method": "r²SCAN", "program": "dft", "energy_above_hull_meV_per_atom": 50, "magnetic_order": "ferromagnetic", "kind_of_order_is_decided_in_this_method": false}, "notes_on_the_results": {"notes": ["In r²SCAN the crystal has no gap, so any laser would be in resonance.", "An imaginary frequency means that in r²SCAN the crystal would distort along that vibration. Moving the atoms along the vibration at 26i cm⁻¹ would lower the space group to P4_2/m, R-3 or C2/c, or further, depending on how its components are combined.", "An imaginary mode, T1g at 26i cm⁻¹, isn't Raman-active, and so isn't among the lines.", "In its harmonic spectrum, by frozen waves, a mode at Γ or on the zone's boundary is too soft, beside the calculation's noise, to be sure of its frequency or that it's real. r²SCAN can invent an imaginary mode in a magnetic metal: in our test it gave a stable ferromagnet (hcp Co) a large one, in two programs.", "The remaining notes are on the crystal's structure and ground state.", "Another structure of this formula, one from the Materials Project in space group P4_2/n, lies 42 meV per atom below the crystal.", "The magnetic order is undecided, since the lowest states are too close to rank with confidence. DFT often gives a metal weak moments that the real one lacks, so this one's may not be real."]}, "run_times": {"this_property": ["r²SCAN finite-difference Γ-point phonons with their ground state (8 atoms, 686 k-points, spin-polarised): 83 s on 16 vCPUs (AMD EPYC)."]}}